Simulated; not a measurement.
{"formula": "SrEuMnO4", "space_group": "I4mm", "property": "band gap", "method": {"name": "HSE06, without phonons or spin–orbit coupling", "program": "dft", "known_error": "In our tests HSE06 left no gap in two magnets that are measured to have one of about 1 eV or more."}, "notes": ["The calculation keeps the crystal's symmetry, so it could miss a gap that needs orbitals or charges to order, or atoms to pair.", "The remaining notes are on the crystal's structure and ground state.", "r²SCAN puts Eu's filled 4f levels too high, which narrows the gap of a compound of divalent Eu or closes it, and its volume can be 5% too small. It also binds trivalent Eu too weakly, by about 0.6 eV for each Eu atom beyond its usual error, in our test against measurement.", "r²SCAN+U can choose the wrong magnetic order, or give one to a crystal that really has none."], "caution": "Some of these results are doubtful; see the notes after them.", "values": {"band_gap_eV": 0.0, "sizes_of_the_largest_moments_within_atomic_spheres_μB": {"Eu": 6.26, "Mn": 3.14}}, "structure": {"cell": {"a": 3.853, "c": 12.18}, "sites": [["Sr", "2a", 0, 0, 0], ["Eu", "2a", 0, 0, 0.2831], ["Mn", "2a", 0, 0, 0.6425], ["O", "2a", 0, 0, 0.4802], ["O", "2a", 0, 0, 0.8028], ["O", "4b", 0, 0.5, 0.1484]], "relaxed_in": "r²SCAN+U (U = 1.7 eV on Mn)", "starting_structure": "a calculated one, made by putting other elements into a structure from the Materials Project or the Crystallography Open Database and relaxing it with the learned potential PET-OMat"}, "ground_state": {"method": "r²SCAN+U", "program": "dft", "energy_above_hull_meV_per_atom": 0, "band_gap_eV": 0.0, "magnetic_order": "ferrimagnetic", "kind_of_order_is_decided_in_this_method": false}, "notes_on_the_results": {"notes": ["Those differ slightly, which adds to the error of any difference between the runs, and can by itself fail a check.", "It isn't counted as a half-metal in HSE06: the majority spin has a gap of 1.59 eV, but the Fermi level lies at or beyond its lower edge.", "The remaining notes are on the crystal's structure and ground state.", "Its Eu has a moment of about 6 μB, which marks it as trivalent, or nearly so. The real trivalent ion has no moment in its ground state, since its orbital moment, which is left out here, cancels its spin. r²SCAN+U also puts its one empty majority-spin 4f level at or just above the Fermi level, which closes any real gap or makes it far too narrow.", "The magnetic order is undecided, since the lowest states are too close to rank with confidence.", "The Mn ions lie on a symmetry axis and, by a rough count from the net moment, may have their d level partly filled. Uniform strains that split it led to no clearly lower state, but no run started from a Jahn–Teller distortion that alternates from ion to ion. So r²SCAN+U could have missed a gap that needs such a distortion, or an order of the orbitals or charges.", "The crystal comes out as a metal with its U, which suits insulators: a U favours moments, and an order of charges or orbitals that would open a gap can be missed."]}, "run_times": {"this_property": ["HSE06 single point with band energies (7 atoms, 147 k-points, bands at 6 k-points, spin-polarised): 1.8 h on 16 vCPUs (Intel Xeon).", "PBEsol+U single point, 5 runs (7 atoms, 32 k-points, spin-polarised): 10 to 16 s each on 4 vCPUs (Intel Xeon), summing to 72 s.", "PBEsol+U search for the lowest filling of the orbitals (7 atoms, 32 k-points, spin-polarised, light settings): 70 s on 4 vCPUs (Intel Xeon).", "PBEsol+U single point (7 atoms, 32 k-points, spin-polarised): 10 s on 4 vCPUs (Intel Xeon).", "HSE06 single point with band energies (7 atoms, 147 k-points, bands at 6 k-points, spin-polarised): 37 s on 16 vCPUs (AMD EPYC).", "Together these used 29 vCPU-hours."]}}